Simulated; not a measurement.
{"formula": "Sn2(OH)2Cl6·5H2O", "space_group": "C2/c", "property": "refractive index and optical absorption", "method": {"name": "r²SCAN+rVV10 by independent particles, moved to HSE06's gap, without excitons, local fields, phonons or spin–orbit coupling", "program": "dft", "known_error": "In our tests on three crystals of molecules or rare-gas atoms the refractive index was 6 to 9% too high, partly because their relaxed cells are denser than the measured ones."}, "notes": ["The onsets rest on HSE06's gap, which is too narrow in such crystals, and leave out excitons, which lower a real edge and so take back much of that error, or reverse it. In our two tests, that gap lay 0.3 and 0.4 eV above the measured edge of absorption.", "If this is a halide perovskite, its gap with the coupling is far too narrow: in our tests by 0.5 eV with germanium, and in static cubic cells by 1.1 to 2.1 with tin and 1.5 with lead.", "The remaining notes are on the crystal's structure and ground state.", "In a crystal of molecules, the gap in r²SCAN+rVV10 was typically 35 to 45% narrower than by G₀W₀ in our tests."], "structure": {"cell": {"a": 12.204, "b": 7.137, "c": 16.81, "beta": 94.28}, "sites": [["Sn", "8f", 0.218, 0.1419, 0.0827], ["O", "4e", 0, 0.912, 0.25], ["O", "8f", 0.0533, 0.1895, 0.0347], ["O", "8f", 0.1008, 0.1044, 0.3742], ["O", "8f", 0.2469, 0.0958, 0.9637], ["H", "8f", 0.0098, 0.1691, 0.4309], ["H", "8f", 0.0377, 0.2862, 0.9947], ["H", "8f", 0.0504, 0.1697, 0.7245], ["H", "8f", 0.0679, 0.0361, 0.3271], ["H", "8f", 0.138, 0.2117, 0.3534], ["H", "8f", 0.1951, 0.016, 0.9303], ["Cl", "8f", 0.0905, 0.4285, 0.8799], ["Cl", "8f", 0.1598, 0.1731, 0.6035], ["Cl", "8f", 0.1778, 0.2818, 0.2048]], "relaxed_in": "r²SCAN+rVV10", "starting_structure": "a calculated one from the Materials Project"}, "values": {"refractive_index_at_long_wavelengths": 1.65, "electronic_permittivity": 2.74, "refractive_index_at_589_nm": 1.68, "refractive_index_at_589_nm_by_polarisation": {"at 45° from a": 1.66, "along b": 1.68, "at 41° from c": 1.7}, "birefringence_at_long_wavelengths": 0.035, "birefringence_at_589_nm": 0.038, "abbe_number": 41, "onset_of_direct_absorption_at_1_per_μm_eV": 5.01, "onset_above_band_gap_eV": 0.05, "onset_of_direct_absorption_at_10_per_μm_eV": 5.56, "direct_absorption_at_589_nm_per_μm": 0, "efficiency_of_an_ideal_solar_cell_0.5_μm_thick_by_direct_absorption_percent": 0.0}, "ground_state": {"method": "r²SCAN+rVV10", "program": "dft", "energy_above_hull_meV_per_atom": 6, "magnetic_order": "none"}, "notes_on_the_results": {"notes": ["Every transition is moved up by 0.90 eV, which makes the least direct gap 4.98 eV, as in HSE06. That is also its band gap, to within 0.02 eV.", "The transition across r²SCAN+rVV10's least direct gap, at Γ, is allowed: its Kane energy 2|p|²/m is 1.35 eV, as a mean over polarisations. That is summed over the 4 transitions within about 0.03 eV of the lowest.", "Some polarisation reaches 1 per μm at 4.98 eV, and at 5.29 eV all of them do, a spread of 0.31 eV. The first polarisation lies at 15° from a and the last at 10° from c, 90° apart.", "Up to 12 eV, the mean ε₂, smoothed by 0.1 eV, has peaks of 1.2 at 6.2 eV, 1.9 at 8.3 eV and 4.4 at 9.7 eV."]}, "run_times": {"this_property": ["HSE06 single point with band energies (54 atoms, 9 k-points, bands at 5 k-points): 86 s on 16 vCPUs (Intel Xeon).", "r²SCAN+rVV10 single point with independent-particle optics (54 atoms, 24 k-points, 12-point k-mesh for the optics, 281 bands, k·p interpolation between the k-points): 89 s on 16 vCPUs (Intel Xeon).", "r²SCAN+rVV10 single point with independent-particle optics (54 atoms, 24 k-points, 1 k-point for the optics, 91 empty bands): 41 s on 16 vCPUs (Intel Xeon).", "Together these used 58 vCPU-minutes."]}}